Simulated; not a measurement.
{"formula": "CaRh2Ga9", "space_group": "P6/mmm", "property": "Bader charges", "method": {"name": "r²SCAN, with Bader's analysis of the density", "program": "our DFT code", "known_error": "In our tests on over 100 crystals, our DFT code's and VASP's mean charges of an element differed by 0.01 e in the median, and by about 0.3 e at most, in perchlorates, where our DFT code's match a calculation with all the electrons."}, "notes": ["Sites are numbered by element in the order of the structure's list, and are given only where an element's atoms differ by 0.05 e or more.", "A Bader charge is not an oxidation state: in a salt it's usually smaller, and in an alloy it also counts how the atoms share the space.", "Our own script averages the atoms' charges, and gives any maximum of the density on a bond between two like atoms of a non-metal or metalloid to those atoms.", "Electrons between the atoms, as in an electride, count as an atom's unless the density has a maximum there."], "structure": {"cell": {"a": 8.097, "c": 3.806}, "sites": [["Ca", "1a", 0, 0, 0], ["Rh", "2c", "1/3", "2/3", 0], ["Ga", "3f", 0.5, 0, 0], ["Ga", "6m", 0.2001, 0.4002, 0.5]], "relaxed_in": "r²SCAN", "starting_structure": "a calculated one from the Alexandria database"}, "values": {"mean_charges_e": {"Ca": 1.43, "Rh": -1.07, "Ga": 0.08}, "charges_of_unlike_sites_e": {"Ga1": 0.34, "Ga2": -0.05}, "mean_basin_volumes_Å3": {"Ca": 16.1, "Rh": 18.5, "Ga": 18.1}}, "ground_state": {"method": "r²SCAN", "program": "our DFT code", "energy_above_hull_meV_per_atom": 55, "magnetic_order": "none"}, "run_times": {"this_property": ["Our DFT code, r²SCAN single point with Bader charges (12 atoms, 468 k-points): 59 s on 4 vCPUs (Intel Xeon)."]}}